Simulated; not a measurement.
{"formula": "Cu2CdSnSe3S", "space_group": "Cm", "property": "self-trapping of a carrier as a small polaron", "of": {"carrier": "electron"}, "method": {"name": "r²SCAN supercell at one k-point, searched from several distortions in PBEsol, with the carrier's self-interaction avoided by taking its energy from an orbital of the distorted, neutral cell and its forces from a run with a twentieth of it", "program": "VASP 6.6.1, with our DFT code for the permittivities", "known_error": "In 34 cases in oxides and halides, of which only three were free holes, it agreed with measurement on whether a carrier traps itself."}, "notes": ["A starting distortion around a single atom was calculated for Sn and Cu, and for no other element.", "Only a few of the crystal's bonds and sites were distorted, so a trap elsewhere isn't ruled out.", "The values leave out spin–orbit coupling.", "The remaining notes are on the crystal's structure and ground state.", "r²SCAN puts Cu's and Ag's filled d levels too high, so such a compound's gap is typically 0.6 to 1.1 eV too narrow, and can close."], "structure": {"cell": {"a": 8.172, "b": 8.185, "c": 6.962, "beta": 125.59}, "sites": [["Cu", "4b", 0, 0.2357, 0], ["Cd", "2a", 0.4854, 0, 0.4789], ["Sn", "2a", 0.9977, 0, 0.4849], ["Se", "2a", 0.6104, 0, 0.2018], ["Se", "4b", 0.1355, 0.2452, 0.7686], ["S", "2a", 0.0995, 0, 0.2129]], "relaxed_in": "r²SCAN", "starting_structure": "a calculated one from the Open Quantum Materials Database"}, "values": {"trapping_energy_eV": 0.0}, "ground_state": {"method": "r²SCAN", "program": "our DFT code", "energy_above_hull_meV_per_atom": 13, "magnetic_order": "none"}, "notes_on_the_results": {"notes": ["The supercell has 48 atoms, and its images lie 10.7 Å apart. In that cell, at one mean-value k-point, away from Γ, VASP relaxed two starting distortions with PBEsol, in which none bound the electron, and then the likeliest of them with r²SCAN. In r²SCAN, at that k-point, the undistorted cell's lowest empty orbital is 45% on Se, 30% on Sn, 13% on S and 8% on Cu, counting only what lies within spheres about the atoms, which would miss much of it if it is s-like.", "No self-trapped electron was found. From the likeliest starting structure it spread too far to count as localised in both functionals, even when the forces that it exerts on the atoms were artificially increased. So the trapping energy is given as 0. A large polaron, wider than the cell, isn't ruled out."]}, "run_times": {"this_property": ["Our DFT code, r²SCAN single point (8 atoms, 60 k-points): 20 s on 4 vCPUs (AMD EPYC).", "Our DFT code, r²SCAN DFPT permittivity and Born charges with their ground state (8 atoms, 45 k-points): 2.4 min on 16 vCPUs (AMD EPYC).", "Our DFT code, r²SCAN DFPT Γ-point phonons with their ground state (8 atoms, 45 k-points): 12 min on 16 vCPUs (AMD EPYC)."]}}